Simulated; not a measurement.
{"formula": "WRhP2", "space_group": "P6_3/mmc", "property": "electric field gradients and quadrupole couplings", "method": {"name": "r²SCAN", "program": "dft", "known_error": "In our tests on 74 crystals, 83 quadrupole couplings of various elements lay typically 10% from the measured ones, and within 25% four times in five, though small ones can be far off."}, "notes": ["The gradients are for atoms at rest. Vzz is the tensor's principal value of largest size.", "Spin–orbit coupling is left out, which can move the gradients at and beside W. In our tests it moved some heavy elements' by next to nothing, and Bi's in Bi₂Se₃ by over half.", "We haven't compared a gradient at W with measurement, so the known error doesn't cover it."], "caution": "Some of these results are doubtful; see the notes after them.", "structure": {"cell": {"a": 3.379, "c": 11.712}, "sites": [["W", "2b", 0, 0, 0.25], ["Rh", "2a", 0, 0, 0], ["P", "4f", "1/3", "2/3", 0.1209]], "relaxed_in": "r²SCAN", "starting_structure": "a calculated one from the Alexandria database"}, "values": {"sites": {"W": {"Vzz_1e21_V_per_m2": -8.89, "asymmetry": 0.0}, "Rh": {"Vzz_1e21_V_per_m2": -0.92, "asymmetry": 0.0}, "P": {"Vzz_1e21_V_per_m2": 1.26, "asymmetry": 0.0, "Vzz_axis": "along c"}}}, "ground_state": {"method": "r²SCAN", "program": "dft", "energy_above_hull_meV_per_atom": 58, "magnetic_order": "none"}, "notes_on_the_results": {"notes": ["By Löwdin's projections, P's p orbital along the axis of Vzz holds 1.17 electrons, and the two across it 1.20 each on average. These counts move charge from anions to cations, so they compare only between sites with like neighbours, and to about 0.03 electron. In our tests an imbalance of under 0.2 electron followed the gradient poorly.", "At W and Rh, a coarser mesh of k-points may change the gradient by up to a quarter, or by 0.04 × 10²¹ V/m² where it is small."]}, "run_times": {"this_property": ["r²SCAN single point with electric field gradients (8 atoms, 4,032 k-points): 9 s on 16 vCPUs (AMD EPYC).", "r²SCAN single point with electric field gradients (8 atoms, 2,166 k-points): 16 s on 4 vCPUs (AMD EPYC).", "r²SCAN single point (8 atoms, 1,125 k-points): 14 s on 4 vCPUs (AMD EPYC).", "Together these used 4.4 vCPU-minutes."]}}